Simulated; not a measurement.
{"formula": "CsRb2Bi2Cl9", "space_group": "P-3m1", "property": "refractive index and optical absorption", "method": {"name": "r²SCAN with spin–orbit coupling, by independent particles, with the shift that would give HSE06's gap without the coupling, and without excitons, local fields or phonons", "program": "dft", "known_error": "In our tests it missed 15 measured gaps of compounds of Tl, Pb or Bi by 0.4 eV on average, mostly too low, and eight refractive indices were 4% too high."}, "notes": ["Each transition is smeared by 0.1 eV, which limits how well an onset is placed.", "The remaining notes are on the crystal's structure and ground state.", "Without spin–orbit coupling, the gap in r²SCAN+rVV10 of a compound of Pb, Bi or Po can be far wider than the real one, as it is in PbTe and Bi₂Te₃.", "With spin–orbit coupling a gap in r²SCAN+rVV10 is usually too narrow, so it needn't be nearer the real one than the gap without."], "structure": {"cell": {"a": 7.484, "c": 9.303}, "sites": [["Cs", "1a", 0, 0, 0], ["Rb", "2d", "1/3", "2/3", 0.3477], ["Bi", "2d", "1/3", "2/3", 0.8065], ["Cl", "3e", 0.5, 0, 0], ["Cl", "6i", 0.166, 0.834, 0.6563]], "relaxed_in": "r²SCAN+rVV10", "starting_structure": "a calculated one, made by putting other elements into a structure from the Materials Project or the Crystallography Open Database and relaxing it with the learned potential PET-OMat"}, "values": {"refractive_index_at_long_wavelengths": 1.94, "electronic_permittivity": 3.77, "refractive_index_at_589_nm": 2.06, "refractive_index_at_589_nm_by_polarisation": {"across c": 2.05, "along c": 2.07}, "birefringence_at_long_wavelengths": 0.01, "birefringence_at_589_nm": 0.015, "abbe_number": 8.2, "onset_of_direct_absorption_at_1_per_μm_eV": 2.85, "onset_above_band_gap_eV": 0.16, "onset_of_direct_absorption_at_10_per_μm_eV": 3.1, "direct_absorption_at_589_nm_per_μm": 0, "efficiency_of_an_ideal_solar_cell_0.5_μm_thick_by_direct_absorption_percent": 6.0}, "ground_state": {"method": "r²SCAN+rVV10", "program": "dft", "energy_above_hull_meV_per_atom": 26, "magnetic_order": "none"}, "notes_on_the_results": {"notes": ["Every transition is moved up by 0.43 eV, which without the coupling would make the least direct gap 3.81 eV, as in HSE06. The coupling narrows r²SCAN's least direct gap by 0.97 eV, to 2.42 eV, which the shift makes 2.85 eV. It narrows r²SCAN's band gap by 1.12 eV, and the same change turns the 3.81 eV in HSE06 into 2.69 eV.", "All polarisations reach 1 per μm together, at 2.85 eV.", "Up to 10 eV, the mean ε₂, smoothed by 0.1 eV, has peaks of 2.0 at 3.6 eV, 2.5 at 4.2 eV, 4.1 at 5.2 eV and 2.4 at 6.8 eV.", "Sunlight (AM1.5G) offers 4.1 mA/cm² above the band gap of 2.69 eV, of which a film 500 nm thick on a mirror, with no reflection at its front, absorbs 2.7 by direct transitions. With only the radiative loss of a perfect absorber with that gap, a film's efficiency would be 6.0%.", "Without the coupling, by the same functional and shift, absorption would reach 1 per μm at 3.85 eV, which is 0.04 eV above its band gap of 3.81 eV; the spread between polarisations would be 0.18 eV; the index at 589 nm would be 1.97; the Abbe number would be 16.3; a film's efficiency would be 0.2%.", "The remaining notes are on the crystal's structure and ground state.", "The crystal's relaxation began in space group P321 with 14 atoms in the primitive cell, and ended within 0.03 Å of the higher symmetry of space group P-3m1."]}, "run_times": {"this_property": ["r²SCAN single point, 2 runs (14 atoms): 20 s (18 k-points) and 33 s (100 k-points) on 4 vCPUs (Intel Xeon).", "r²SCAN single point with band energies, 2 runs (14 atoms, 18 k-points): 23 s (bands at 14 k-points) and 33 s (bands at 24 k-points) on 4 vCPUs (Intel Xeon).", "HSE06 single point with band energies (14 atoms, 18 k-points, bands at 3 k-points): 49 s on 16 vCPUs (Intel Xeon).", "r²SCAN+SOC single point with band energies (14 atoms, 18 k-points, with a search for the band edges over many further k-points): 15 s on 16 vCPUs (AMD EPYC).", "r²SCAN+SOC single point with independent-particle optics (14 atoms, 72 k-points, 1,944-point k-mesh for the optics, 278 bands): 15 min on 16 vCPUs (Intel Xeon).", "r²SCAN single point with independent-particle optics (14 atoms, 72 k-points, 1,944-point k-mesh for the optics, 139 bands): 3.5 min on 16 vCPUs (Intel Xeon).", "r²SCAN single point with independent-particle optics (14 atoms, 36 k-points, 139 bands, k·p interpolation between the k-points): 73 s on 4 vCPUs (Intel Xeon).", "Together these used 5.5 vCPU-hours."]}}